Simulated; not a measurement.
{"formula": "C6H11N2O4P", "space_group": "P-1", "property": "spin–orbit splittings at the band edges", "method": {"name": "r²SCAN with spin–orbit coupling", "program": "dft", "known_error": "In our tests on 11 semiconductors with no atom heavier than tellurium, r²SCAN's split-off energies were typically 5% under the measured ones (in Carrier and Wei, arXiv:cond-mat/0403409), while its gaps are usually too narrow, and its spin splittings have had only one test against measurement (Sakano et al., arXiv:1205.3005)."}, "notes": ["The bands, and so the gap, were made self-consistent with spin–orbit coupling, with no atom moved.", "The crystal has an inversion, which with time reversal keeps every level twofold, so no band's spins are split.", "Coordinates of k are in the reciprocal axes of the conventional cell.", "The remaining notes are on the crystal's structure and ground state.", "In a crystal of molecules, the gap in r²SCAN+rVV10 was typically 35 to 45% narrower than by G₀W₀ in our tests."], "caution": "The crystal's structure or ground state is in some doubt; see the notes after the results.", "values": {"r²SCAN_gap_without_the_coupling_eV": 4.07, "r²SCAN_gap_with_the_coupling_eV": 4.07, "valence_top_at": "near k = (0.47, 0.26, 0.36)", "conduction_bottom_at": "Γ", "valence_spin_splitting_meV": 0, "valence_spin_splitting_coefficient_α_eV_Å": 0, "conduction_spin_splitting_meV": 0, "conduction_spin_splitting_coefficient_α_eV_Å": 0}, "structure": {"cell": {"a": 4.421, "b": 9.613, "c": 10.257, "alpha": 92.02, "beta": 90.14, "gamma": 101.44}, "sites": [["C", "2i", 0.0603, 0.3153, 0.0073], ["C", "2i", 0.0714, 0.1875, 0.2438], ["C", "2i", 0.1044, 0.8846, 0.8591], ["C", "2i", 0.1114, 0.821, 0.9781], ["C", "2i", 0.2352, 0.3871, 0.1101], ["C", "2i", 0.2442, 0.3245, 0.2306], ["H", "2i", 0.0388, 0.0074, 0.3509], ["H", "2i", 0.1242, 0.8611, 0.5766], ["H", "2i", 0.0569, 0.3662, 0.9149], ["H", "2i", 0.1661, 0.5166, 0.3753], ["H", "2i", 0.2322, 0.9917, 0.8456], ["H", "2i", 0.2471, 0.8766, 0.0588], ["H", "2i", 0.2604, 0.1501, 0.4251], ["H", "2i", 0.3652, 0.4943, 0.0997], ["H", "2i", 0.2976, 0.2283, 0.7239], ["H", "2i", 0.4109, 0.5229, 0.6925], ["H", "2i", 0.4762, 0.3453, 0.4066], ["P", "2i", 0.2391, 0.7457, 0.3601], ["O", "2i", -0.0199, 0.1623, 0.6842], ["O", "2i", 0.0352, 0.592, 0.374], ["O", "2i", 0.3994, 0.7999, 0.4883], ["O", "2i", 0.4776, 0.7282, 0.2517], ["N", "2i", 0.0623, 0.1176, 0.3681], ["N", "2i", 0.4045, 0.404, 0.3361]], "relaxed_in": "r²SCAN+rVV10", "starting_structure": "a measured one from the Crystallography Open Database"}, "ground_state": {"method": "r²SCAN+rVV10", "program": "dft", "energy_above_hull_meV_per_atom": 125, "magnetic_order": "none"}, "notes_on_the_results": {"notes": ["Without the coupling, neither edge is a threefold level that lies clear of the other bands, so no split-off energy is given.", "The remaining notes are on the crystal's structure and ground state.", "The crystal's relaxation moved far from the starting structure.", "Its volume ends 8% smaller than in the measured structure from which it began. The calculation leaves out thermal and zero-point expansion.", "Another structure of this formula, in space group Pnma, made of separate C₆H₉N₂ and H₂PO₄ groups whose atoms are bonded differently, lies 7 meV per atom below the crystal."]}, "run_times": {"this_property": ["r²SCAN single point, 2 runs (48 atoms): 3 s (20 k-points) and 24 s (96 k-points) on 16 vCPUs.", "r²SCAN single point with band energies, 3 runs (48 atoms, 20 k-points): from 9 s (bands at 15 k-points) to 14 s (bands at 46 k-points) on 16 vCPUs (Intel Xeon), summing to 35 s.", "r²SCAN+SOC single point with band energies (48 atoms, 20 k-points, with a search for the band edges over many further k-points): 27 s on 16 vCPUs (Intel Xeon).", "Together these used 24 vCPU-minutes."]}}